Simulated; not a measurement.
{"formula": "SbS2", "space_group": "C2/m", "property": "spin–orbit splittings at the band edges", "method": {"name": "r²SCAN with spin–orbit coupling", "program": "dft", "known_error": "In our tests on 11 semiconductors with no atom heavier than tellurium, r²SCAN's split-off energies were typically 5% under the measured ones (in Carrier and Wei, arXiv:cond-mat/0403409), while its gaps are usually too narrow, and its spin splittings have had only one test against measurement (Sakano et al., arXiv:1205.3005)."}, "notes": ["The bands, and so the gap, were made self-consistent with spin–orbit coupling, with no atom moved.", "The crystal has an inversion, which with time reversal keeps every level twofold, so no band's spins are split.", "Coordinates of k are in the reciprocal axes of the conventional cell.", "The remaining notes are on the crystal's structure and ground state.", "The gap in r²SCAN+rVV10 is typically 20 to 30% too narrow, by our tests."], "structure": {"cell": {"a": 15.302, "b": 3.91, "c": 11.586, "beta": 124.03}, "sites": [["Sb", "4i", 0.1174, 0, 0.4148], ["Sb", "4i", 0.1868, 0, 0.0783], ["S", "4i", 0.168, 0, 0.8527], ["S", "4i", 0.2874, 0, 0.6442], ["S", "4i", 0.4187, 0, 0.4486], ["S", "4i", 0.4686, 0, 0.0597]], "relaxed_in": "r²SCAN+rVV10", "starting_structure": "a calculated one from the Open Quantum Materials Database"}, "values": {"r²SCAN_gap_without_the_coupling_eV": 1.33, "r²SCAN_gap_with_the_coupling_eV": 1.3, "valence_top_at": "near k = (0.99, 0.26, −0.49)", "conduction_bottom_at": "zone-boundary point k = (1, 0, 0)", "valence_spin_splitting_meV": 0, "valence_spin_splitting_coefficient_α_eV_Å": 0, "conduction_spin_splitting_meV": 0, "conduction_spin_splitting_coefficient_α_eV_Å": 0}, "ground_state": {"method": "r²SCAN+rVV10", "program": "dft", "energy_above_hull_meV_per_atom": 7, "magnetic_order": "none"}, "notes_on_the_results": {"notes": ["Without the coupling, neither edge is a threefold level that lies clear of the other bands, so no split-off energy is given."]}, "run_times": {"this_property": ["r²SCAN single point, 2 runs (12 atoms): 7 s (36 k-points) and 11 s (144 k-points) on 4 vCPUs (AMD EPYC).", "r²SCAN single point with band energies (12 atoms, 36 k-points, bands at 99 k-points): 7 s on 16 vCPUs (AMD EPYC).", "r²SCAN single point with band energies, 3 runs (12 atoms, 36 k-points): from 12 s (bands at 29 k-points) to 15 s (bands at 49 k-points) on 4 vCPUs (AMD EPYC), summing to 41 s.", "r²SCAN+SOC single point with band energies (12 atoms, 36 k-points, with a search for the band edges over many further k-points): 36 s on 16 vCPUs (Intel Xeon).", "Together these used 15 vCPU-minutes."]}}